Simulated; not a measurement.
{"formula": "Mg2PdGa2", "space_group": "C2/m", "property": "optical response and colour of a metal", "method": {"name": "r²SCAN", "program": "dft", "known_error": "In our tests on 21 metals, its reflectance near 633 nm missed the measured one by 4 percentage points in the median, but by 19 to 28 in copper, TiN and AuAl₂, and in an earlier test by 38 in VN."}, "notes": ["The spectrum is that of independent particles, without local fields or spin–orbit coupling. The free electrons' damping isn't calculated, but taken as 0.1 eV. The transitions between bands are smeared by 0.1 eV, and their lifetimes, which would smooth peaks and dips, are left out.", "A reflectance is a flat surface's at normal incidence, and the colour is that of its mirror reflection in daylight. They and ε are means over polarisations. The film is free-standing and has that mean ε, and the sunlight is AM1.5G. The sphere is far smaller than the wavelength, and a value for a range is a mean over photon energy. The dip is the lowest clear local minimum from 390 to 750 nm, and its place is only rough.", "The lowest plasmon is taken as the first energy at which ε₁ rises through zero with an ε₂ under 2, or under 5 if that zero is sharp. The strongest peak of energy loss can lie far higher. Over 8 eV ε₁ often grazes zero, so the plasmon can be many eV wide, and another zero could have counted. Its energy hasn't been tested against measurement."], "structure": {"cell": {"a": 9.757, "b": 4.139, "c": 9.953, "beta": 114.69}, "sites": [["Mg", "4i", -0.0003, 0, 0.3256], ["Mg", "4i", 0.1857, 0, 0.1142], ["Pd", "4i", 0.2868, 0, 0.6689], ["Ga", "4i", 0.3533, 0, 0.4431], ["Ga", "4i", 0.465, 0, 0.1077]], "relaxed_in": "r²SCAN", "starting_structure": "a calculated one from the Alexandria database"}, "values": {"unscreened_plasma_energy_of_free_electrons_eV": 6.08, "least_unscreened_plasma_energy_over_polarisations_eV": 4.95, "polarisation_of_plasmon_and_onset": "in the direction in which the crystal conducts best", "lowest_plasmon_eV": 13.59, "interband_onset_eV": null, "reflectance_percent": {"450 nm": 58, "550 nm": 63, "633 nm": 69, "650 nm": 70}, "permittivity_at_633_nm": {"ε1": -11, "ε2": 15}, "dip_in_reflectance": {"wavelength_nm": 470, "reflectance_percent": 57}, "interband_ε2": {"0.5 eV": 97, "0.75 eV": 55, "1 eV": 38, "1.25 eV": 26, "1.5 eV": 19, "2 eV": 14, "3 eV": 12, "5 eV": 3.8}, "plasmonic_quality_−ε1/ε2_at_633_nm": 0.77, "colour_CIELAB": {"L*": 84, "a*": 2, "b*": 5, "C*": 5}, "sunlight_absorbed_by_an_opaque_piece_percent": 27, "daylight_through_a_10_nm_film_percent": 28, "width_of_hyperbolic_range_eV": 0.0, "absorption_of_a_small_sphere_in_water_um2_per_um3": {"400 to 700 nm": 17, "700 to 1350 nm": 3.4}, "mean_interband_ε2_from_800_to_2500_nm": 42}, "ground_state": {"method": "r²SCAN", "program": "dft", "energy_above_hull_meV_per_atom": 28, "magnetic_order": "none"}, "notes_on_the_results": {"notes": ["The free electrons' plasma energy is 6.08 eV (6.8 along b, 6.3 along c and 5.0 perpendicular to the bc plane). The plasmon is given for light polarised in the direction in which the crystal conducts best. With the transitions between bands, the lowest plasmon lies at 13.59 eV, where that polarisation's ε₁ rises through zero and ε₂, with the free electrons' part, is 0.58.", "For light polarised in the direction in which the crystal conducts best, the ε₂ of the transitions between bands is already over 1 at 0.3 eV, the lowest energy that is looked at, so no onset is given. A clear window, in which it stays under 1 just above the plasmon, is looked for only where the plasmon lies under 5 eV.", "At 633 nm, by axis, ε is −16 + 15i at 44° from c, −13 + 11i along b and −5.5 + 19i at 19° from a. Depending on the polarisation, the reflectance runs from 59 to 74%, a contrast of 15 points.", "The absorption of a small sphere of it in water has no strong, clear peak between 0.5 and 5 eV, but rises to 130 μm² per μm³ by 5 eV. The sphere's plasmon needs ε₁ near −3.5 and a small ε₂."]}, "run_times": {"this_property": ["r²SCAN single point with independent-particle optics (10 atoms, 384 k-points, 192-point k-mesh for the optics, 130 bands, k·p interpolation between the k-points): 29 s on 16 vCPUs (AMD EPYC)."]}}